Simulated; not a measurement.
{"series": "Permittivity and gap: perovskite AZrO₃ with 1 In for Zr and 1 Nb for Zr in 8 formula units, in the lowest arrangement found, stress-free", "what_changes": "A", "about": "These values are gathered from the members' own records, and the series may have further members that aren't given here. A pair of members is compared in the methods that have both. The methods disagree on it if two put it in opposite orders, each by more than any stated margin, and it's otherwise too close to tell if one is within that margin. Signs are counted likewise. A percentage is null where the mean size is within the margin. Agreement between methods doesn't show that they're right.", "quantities": [{"quantity": "1000 over the mean static permittivity", "methods_and_checks": ["DFT in VASP at 0 K, in small ordered cells, from structures that the learned potential PET-MAD proposed. Each functional has its own relaxations. A ferroelectric cell's permittivity is that of one frozen domain. So a dopant or strain that makes it more polar can lower it here, and yet raise it at room temperature, by bringing the Curie point nearer. No such permittivity has a check against measurements. Of the checks against measurements that bear on such cells, r²SCAN+rVV10 passed 2 and missed 1, as the members' records say. It missed the check of changes with doping and alloying. A doped cell is one arrangement in one shape of cell, either of which can decide the sign of a change."], "members": [{"member": "Ba", "note": "As the cell repeats, its added Nb and In atoms form endless rows of sites under 4 Å apart. Its own record lists a doubt.", "r²SCAN+rVV10": 16.1, "PBEsol": 13.9, "LDA": 18.2}, {"member": "Sr", "note": "As the cell repeats, its added Nb and In atoms form endless rows of sites under 4 Å apart.", "r²SCAN+rVV10": 25.2, "PBEsol": 23.2, "LDA": 28.0}], "agreement": {"margin": 0.4, "all methods": {"on_each_member's_sign": {"agree": 2, "disagree": 0}, "on_each_pair's_order": {"agree": 1, "disagree": 0}}, "PBEsol against r²SCAN+rVV10": {"on_each_member's_sign": {"agree": 2, "disagree": 0}, "on_each_pair's_order": {"agree": 1, "disagree": 0}, "mean_difference": -2.1, "mean_absolute_difference_as_percent_of_the_mean_size": 10.2, "mean_absolute_difference_in_changes_between_members_as_percent_of_their_mean_size": 2.2}, "LDA against r²SCAN+rVV10": {"on_each_member's_sign": {"agree": 2, "disagree": 0}, "on_each_pair's_order": {"agree": 1, "disagree": 0}, "mean_difference": 2.45, "mean_absolute_difference_as_percent_of_the_mean_size": 11.9, "mean_absolute_difference_in_changes_between_members_as_percent_of_their_mean_size": 7.7}}}, {"quantity": "the permittivity between fields of ±1 MV/cm along the most polarisable axis", "methods_and_checks": ["DFT in VASP at 0 K, in small ordered cells, from structures that the learned potential PET-MAD proposed. Each functional has its own relaxations. For such cells it has no check against measurements. A doped cell is one arrangement in one shape of cell, either of which can decide the sign of a change."], "members": [{"member": "Ba", "note": "As the cell repeats, its added Nb and In atoms form endless rows of sites under 4 Å apart. Its own record lists a doubt.", "r²SCAN+rVV10": 64.2, "PBEsol": 74.9, "LDA": 58.9}, {"member": "Sr", "note": "As the cell repeats, its added Nb and In atoms form endless rows of sites under 4 Å apart.", "r²SCAN+rVV10": 43.4, "PBEsol": 48.4, "LDA": 39.5}], "agreement": {"margin": 1.8, "all methods": {"on_each_member's_sign": {"agree": 2, "disagree": 0}, "on_each_pair's_order": {"agree": 1, "disagree": 0}}, "PBEsol against r²SCAN+rVV10": {"on_each_member's_sign": {"agree": 2, "disagree": 0}, "on_each_pair's_order": {"agree": 1, "disagree": 0}, "mean_difference": 7.85, "mean_absolute_difference_as_percent_of_the_mean_size": 14.6, "mean_absolute_difference_in_changes_between_members_as_percent_of_their_mean_size": 27.4}, "LDA against r²SCAN+rVV10": {"on_each_member's_sign": {"agree": 2, "disagree": 0}, "on_each_pair's_order": {"agree": 1, "disagree": 0}, "mean_difference": -4.6, "mean_absolute_difference_as_percent_of_the_mean_size": 8.6, "mean_absolute_difference_in_changes_between_members_as_percent_of_their_mean_size": 6.7}}}, {"quantity": "the gap, in eV", "methods_and_checks": ["DFT in VASP at 0 K, in small ordered cells, from structures that the learned potential PET-MAD proposed. Each functional has its own relaxations, but for the hybrids and any G₀W₀, which are on the r²SCAN+rVV10 structures. Of the checks against measurements that bear on such cells, HSE06 passed 1 and missed none, as the members' records say. A doped cell is one arrangement in one shape of cell, either of which can decide the sign of a change."], "members": [{"member": "Ba", "note": "As the cell repeats, its added Nb and In atoms form endless rows of sites under 4 Å apart. Its own record lists a doubt.", "r²SCAN+rVV10": 2.95, "PBEsol": 2.52, "LDA": 2.46, "HSE06": 3.97, "dielectric-dependent hybrid": 4.28}, {"member": "Sr", "note": "As the cell repeats, its added Nb and In atoms form endless rows of sites under 4 Å apart.", "r²SCAN+rVV10": 3.23, "PBEsol": 2.82, "LDA": 2.79, "HSE06": 4.27, "dielectric-dependent hybrid": 4.68}], "agreement": {"margin": 0.02, "all methods": {"on_each_member's_sign": {"agree": 2, "disagree": 0}, "on_each_pair's_order": {"agree": 1, "disagree": 0}}, "PBEsol against r²SCAN+rVV10": {"on_each_member's_sign": {"agree": 2, "disagree": 0}, "on_each_pair's_order": {"agree": 1, "disagree": 0}, "mean_difference": -0.42, "mean_absolute_difference_as_percent_of_the_mean_size": 13.6, "mean_absolute_difference_in_changes_between_members_as_percent_of_their_mean_size": 7.1}, "LDA against r²SCAN+rVV10": {"on_each_member's_sign": {"agree": 2, "disagree": 0}, "on_each_pair's_order": {"agree": 1, "disagree": 0}, "mean_difference": -0.465, "mean_absolute_difference_as_percent_of_the_mean_size": 15.0, "mean_absolute_difference_in_changes_between_members_as_percent_of_their_mean_size": 17.9}, "HSE06 against r²SCAN+rVV10": {"on_each_member's_sign": {"agree": 2, "disagree": 0}, "on_each_pair's_order": {"agree": 1, "disagree": 0}, "mean_difference": 1.03, "mean_absolute_difference_as_percent_of_the_mean_size": 33.3, "mean_absolute_difference_in_changes_between_members_as_percent_of_their_mean_size": 7.1}, "dielectric-dependent hybrid against r²SCAN+rVV10": {"on_each_member's_sign": {"agree": 2, "disagree": 0}, "on_each_pair's_order": {"agree": 1, "disagree": 0}, "mean_difference": 1.39, "mean_absolute_difference_as_percent_of_the_mean_size": 45.0, "mean_absolute_difference_in_changes_between_members_as_percent_of_their_mean_size": 42.9}}}]}